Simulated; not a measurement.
{"formula": "Ba2(CN2)BrCl", "space_group": "Cm", "property": "electric field gradients and quadrupole couplings", "method": {"name": "r²SCAN+rVV10", "program": "dft", "known_error": "In our tests on 74 crystals, 83 quadrupole couplings of various elements lay typically 10% from the measured ones, and within 25% four times in five, though small ones can be far off."}, "notes": ["The gradients are for atoms at rest. Vzz is the tensor's principal value of largest size. A coupling is the size of eQVzz/h, for the isotope's tabulated quadrupole moment Q (Stone, IAEA, INDC(NDS)-0833, 2021). A site's number counts its element's sites in the structure's order.", "The remaining notes are on the crystal's structure and ground state.", "The gap in r²SCAN+rVV10 is typically 20 to 30% too narrow, by our tests."], "values": {"sites": {"Ba1": {"Vzz_1e21_V_per_m2": 4.78, "asymmetry": 0.51, "isotope": "137Ba", "quadrupole_coupling_size_MHz": 27.3, "highest_NQR_line_MHz": 14.2}, "Ba2": {"Vzz_1e21_V_per_m2": 4.8, "asymmetry": 0.57, "isotope": "137Ba", "quadrupole_coupling_size_MHz": 27.4, "highest_NQR_line_MHz": 14.4}, "C": {"Vzz_1e21_V_per_m2": -4.07, "asymmetry": 0.03}, "N1": {"Vzz_1e21_V_per_m2": 1.22, "asymmetry": 0.16, "isotope": "14N", "quadrupole_coupling_size_MHz": 0.601, "highest_NQR_line_MHz": 0.474}, "N2": {"Vzz_1e21_V_per_m2": 1.21, "asymmetry": 0.09, "isotope": "14N", "quadrupole_coupling_size_MHz": 0.597, "highest_NQR_line_MHz": 0.462}, "Br": {"Vzz_1e21_V_per_m2": 0.31, "asymmetry": 0.26, "isotope": "79Br", "quadrupole_coupling_size_MHz": 2.28, "highest_NQR_line_MHz": 1.15}, "Cl": {"Vzz_1e21_V_per_m2": 0.38, "asymmetry": 0.71, "Vzz_axis": "along a", "isotope": "35Cl", "quadrupole_coupling_size_MHz": 0.756, "highest_NQR_line_MHz": 0.408}}}, "structure": {"cell": {"a": 10.203, "b": 4.607, "c": 7.613, "beta": 96.79}, "sites": [["Ba", "2a", 0, 0, 0], ["Ba", "2a", 0.3536, 0, 0.5566], ["C", "2a", 0.6765, 0, 0.7773], ["N", "2a", 0.5654, 0, 0.8257], ["N", "2a", 0.7877, 0, 0.7294], ["Br", "2a", 0.3091, 0, 0.1257], ["Cl", "2a", 0.042, 0, 0.4321]], "relaxed_in": "r²SCAN+rVV10", "starting_structure": "a calculated one from the Open Quantum Materials Database"}, "ground_state": {"method": "r²SCAN+rVV10", "program": "dft", "energy_above_hull_meV_per_atom": 11, "magnetic_order": "none"}, "notes_on_the_results": {"notes": ["By Löwdin's projections, Cl's p orbital along the axis of Vzz holds 1.83 electrons, and the two across it 1.85 each on average. These counts move charge from anions to cations, so they compare only between sites with like neighbours, and to about 0.03 electron. In our tests an imbalance of under 0.2 electron followed the gradient poorly."]}, "run_times": {"this_property": ["r²SCAN+rVV10 single point with electric field gradients (7 atoms, 240 k-points): 51 s on 4 vCPUs (Intel Xeon).", "r²SCAN+rVV10 single point (7 atoms, 240 k-points): 44 s on 4 vCPUs (Intel Xeon).", "Together these used 6.3 vCPU-minutes."]}}